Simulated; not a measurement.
{"formula": "Cs2Pu3O6", "space_group": "C2/m", "property": "magnetic ordering temperature, exchange couplings and magnons", "method": {"name": "r²SCAN+U (U = 1 eV on Pu) fit to collinear orders' energies, with a classical Monte Carlo", "program": "The DFT code and UppASD 6.0.2", "known_error": "Our tests had too few crystals with such spins to give its error."}, "notes": ["These values belong to the calculated collinear order, which may well not be the real one, and another order would have others.", "The couplings are from the energies of collinear orders, with the relaxed crystal held. 23 runs were made, in cells of up to 22 atoms. The k-meshes have 42 to 100 points. The order's distortion, which is averaged out of the structure, is left out of these runs too. It lowers the calculated order, so the model can understate that order's stability and its ordering temperature.", "The Curie–Weiss temperature is much rougher than an ordering temperature, and can have the wrong sign where couplings compete.", "With a U the couplings and magnons may still be too strong. Classical spins order too low, which can hide that in the temperature.", "An element's sites are numbered as they come in the structure.", "The remaining notes are on the crystal's structure and ground state.", "The ground state's two gaps alone don't show whether spin–orbit coupling has inverted the bands.", "r²SCAN+U can choose the wrong magnetic order, or give one to a crystal that really has none."], "caution": "Some of these results are doubtful; see the notes after them.", "structure": {"cell": {"a": 6.255, "b": 10.772, "c": 7.267, "beta": 106.61}, "sites": [["Cs", "4g", 0, 0.168, 0], ["Pu", "2c", 0, 0, 0.5], ["Pu", "4h", 0, 0.3342, 0.5], ["O", "4i", 0.2596, 0, 0.3431], ["O", "8j", 0.2104, 0.1658, 0.6554]], "relaxed_in": "r²SCAN+U (U = 1 eV on Pu)", "starting_structure": "a calculated one from the Alexandria database"}, "values": {"curie_temperature_K": null}, "ground_state": {"method": "r²SCAN+U", "program": "dft", "energy_above_hull_meV_per_atom": 17, "magnetic_order": "ferromagnetic", "kind_of_order_is_decided_in_this_method": false}, "notes_on_the_results": {"notes": ["Because of the f moments of Pu, none of the figures below is given as a value.", "They are fitted to E = −Σ J e·e over pairs of unit vectors, so a positive J favours parallel spins. There are 14 couplings, out to 7.3 Å, which take in those of longer bonds. Of the couplings, 4 are too small to tell from none, and taken as none. The fit has no separate term for 2 bonds within that reach, the shortest at 7.20 Å, so their couplings are either missing or taken in by others. The fit misses the energies by 0.42 meV per spin, where those energies span 39 meV per spin. So large a misfit could hide weak couplings that matter, so the results are rough. The spins are Pu1 4.0 and Pu2 5.0 μB, by the orders' net moments. Spin–orbit coupling is left out, and the functional describes the f moments of Pu badly, so what follows may be far from the truth.", "The chief couplings in meV, each with the first atom's number of such neighbours: Pu2–Pu2 −3.7 (1 at 3.57 Å), +2.2 (2 at 3.62 Å), −0.45 (4 at 6.23 Å), −2.0 (2 at 6.25 Å), +6.1 (1 at 7.20 Å); Pu1–Pu2 +10.5 (4 at 3.60 Å), +6.7 (2 at 3.60 Å), +1.6 (2 at 7.17 Å); Pu1–Pu1 −2.4 (4 at 6.23 Å), −1.7 (2 at 6.25 Å).", "All of one atom's couplings add up to: Pu1 +45.5, Pu2 +30.2 meV.", "In the model this order is stable against every small turn, so no spiral, canting or other order lies lower.", "In a classical Monte Carlo (UppASD) it orders at 56 K, against 139 K in mean field. In one direction its order has next to no stiffness, since its layers or chains are hardly coupled or since couplings cancel, and a lone layer or chain of such spins never quite orders. So the Monte Carlo's figure is only an estimate: the temperature at which the order spreads across the finite sample that was simulated, or across one of its layers. Whether and where the real crystal orders would depend on its anisotropy and on quantum fluctuations, which are left out. The Curie–Weiss temperature is +128 K for these classical spins.", "Magnons, by UppASD's linear spin-wave theory without anisotropy: their band is 41 meV wide, and some spins twist almost freely, at least in one direction, so no stiffness is given for the long waves.", "With the same couplings, quantum spins that all had one S would have mean-field and Curie–Weiss temperatures (S + 1)/S times as large as these classical ones. But the model's moments differ in size, and if the real spins do too, no such factor holds.", "The remaining notes are on the crystal's structure and ground state.", "The ground state's moments on plutonium are the spins alone, without the orbital moments that spin–orbit coupling brings. The real moments on plutonium, and their order, may be quite different, or they may vanish.", "The magnetic order is undecided, since the lowest states are too close to rank with confidence.", "An order of the f orbitals strains the crystal by up to 0.3% and shifts atoms by up to 0.01 Å, which is averaged out in the structure that is given."]}, "run_times": {"this_property": ["r²SCAN+U single point, 23 runs (spin-polarised): from 2.7 min (11 atoms, 100 k-points) to 43 min (22 atoms, 48 k-points) on 16 vCPUs, summing to 4.2 h.", "UppASD, classical Heisenberg Monte Carlo temperature scan with the model's ground state and spin waves (3 spins and 21 couplings per cell, supercells of some thousands of spins): 35 s on 16 vCPUs (AMD EPYC).", "Together these used 67 vCPU-hours."]}}